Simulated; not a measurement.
{"material": "amorphous Er₀.₆Al₀.₄O₁.₀₉N₀.₂₇ on GaN", "family": "amorphous insulators on GaN and silicon carbide", "design": {"channel": "GaN", "host": "Er", "guest": "Al", "share": 0.4, "nitrogen": 0.2}, "what": "one cell of amorphous Er₀.₆Al₀.₄O₁.₀₉N₀.₂₇", "formula": "Al19Er28N13O51", "method": "Quenched from the melt with the learned potential PET-MAD, which also gave the vibrations, and relaxed with its cell in r²SCAN (our DFT code). The gap with vibrations is from one snapshot, so its difference from the gap at rest is noisy. A gap is at Γ. It passes over one filled level for every 20 anions, and up to as many empty ones that are spread over fewer than ten atoms. The optical permittivity is from r²SCAN in VASP.", "check_against_measurements": {"summary": "Barriers for holes were compared with 18 photoemission values from three groups, mostly of simple oxides on GaN. A change of insulator within one group's values was 0.63 eV off, against 1.03 eV for predicting no change, but among the metal oxides alone it was hardly better than predicting no change. Barriers for electrons failed the same check (1.6 eV off, no better than no change), and oxynitrides, the interface's own dipole and the other properties are unchecked.", "properties": {"barrier for holes": {"bar": "missed, with an error in a change of 0.63 eV, where 0.5 was allowed and predicting no change gives 1.03", "least_change_taken_as_resolved": "0.65 eV"}}, "failed": {"barrier for electrons": "an error in a change of 1.63 eV, against a bar of 0.50 and 1.60 for predicting no change"}}, "known_limit": "Against 12 measured cases on GaN and SiC, ten of this method's conduction edges were within about 0.8 eV, as often high as low. MgO's was about 3 eV too low, and that of an oxide of Al and Ti 1.5 eV too high. So a change in the barrier for electrons between insulators was no better than predicting none. Where our DFT code holds a lanthanide's 4f shell in the core, it uses pslibrary's PAW files with an added f projector. That projector was set by agreement with VASP, so a repeat in VASP isn't wholly independent.", "caveats": ["The learned potential treated Er as Y. DFT has Er with its 4f shell in the core, so the edges leave out any 4f levels.", "By our own rule, a cell is partly crystallised if its cations' strongest Bragg peak is over half a perfect crystal's. Glassy ones have 0.15 to 0.4 of it, and some lie between.", "The hybrid's gaps of these glasses can miss those of real films by about 2 eV either way. Silica's is 9.9 eV against a measured 8.9 (Afanas'ev and Stesmans, 2000), and MgO's barriers on GaN are 2.3 eV for holes and 0.1 for electrons, against a measured 1.2 and 2.8 (Supardan and colleagues, 2019)."], "quench_ps": 13.8, "partly_crystallised": false, "density_g_cm3": 6.947, "optical_permittivity_zz": 3.813, "gap_ev": {"r2scan": 3.297, "hse06": 4.135, "dielectric_dependent_pbe0": 4.964, "dielectric_dependent_pbe0_with_vibrations": 4.62}, "cations": {"Al": {"anions_around": 4.0, "median_bond_angstrom": 1.794}, "Er": {"anions_around": 6.321, "median_bond_angstrom": 2.284}}, "largest_force_left_ev_angstrom": 0.028, "structure_from_learned_potential": {"lattice_angstrom": [[11.507, 0.0, 0.0], [0.0, 11.507, 0.0], [0.0, 0.0, 11.507]], "sites_fractional": [["Al", 0.4606, 0.352, 0.155], ["O", 0.0512, 0.9368, 0.1152], ["Er", 0.6429, 0.3817, 0.647], ["Er", 0.1627, 0.3287, 0.5693], ["Er", 0.7091, 0.563, 0.213], ["Al", 0.937, 0.774, 0.8494], ["Al", 0.0688, 0.434, 0.8761], ["O", 0.7748, 0.4636, 0.3607], ["O", 0.5397, 0.3227, 0.7965], ["N", 0.4281, 0.0909, 0.9055], ["O", 0.2798, 0.6113, 0.8597], ["Er", 0.6233, 0.1935, 0.4133], ["Er", 0.2655, 0.4995, 0.0371], ["O", 0.7555, 0.6958, 0.3509], ["O", 0.2382, 0.9413, 0.2765], ["N", 0.2275, 0.1477, 0.1574], ["O", 0.2266, 0.6557, 0.1411], ["Er", 0.9445, 0.0389, 0.9489], ["O", 0.331, 0.8838, 0.5092], ["Al", 0.5127, 0.2284, 0.9196], ["O", 0.181, 0.4228, 0.4025], ["N", 0.0896, 0.1571, 0.6224], ["Al", 0.4172, 0.9724, 0.7908], ["Er", 0.5749, 0.48, 0.9584], ["O", 0.5067, 0.7217, 0.6091], ["O", 0.4355, 0.61, 0.0188], ["O", 0.2823, 0.2139, 0.4371], ["O", 0.0625, 0.4888, 0.0208], ["O", 0.9026, 0.6876, 0.9726], ["O", 0.8764, 0.706, 0.7287], ["Er", 0.8182, 0.2906, 0.951], ["Er", 0.3884, 0.3844, 0.4019], ["O", 0.7104, 0.8496, 0.6317], ["O", 0.9741, 0.37, 0.5551], ["O", 0.315, 0.4587, 0.6029], ["Al", 0.179, 0.1149, 0.7408], ["Al", 0.1624, 0.6783, 0.7893], ["Er", 0.4154, 0.6294, 0.22], ["Er", 0.6756, 0.0984, 0.1351], ["N", 0.5018, 0.2521, 0.2714], ["N", 0.7834, 0.9238, 0.1661], ["O", 0.8872, 0.0321, 0.5878], ["Er", 0.8796, 0.3084, 0.3901], ["Al", 0.7741, 0.8431, 0.3073], ["O", 0.206, 0.3724, 0.892], ["O", 0.4285, 0.7995, 0.3152], ["Al", 0.0268, 0.0559, 0.5201], ["Al", 0.2178, 0.8757, 0.6131], ["Er", 0.903, 0.8303, 0.5578], ["Er", 0.0681, 0.737, 0.0847], ["O", 0.0722, 0.5533, 0.7776], ["Al", 0.417, 0.679, 0.8837], ["N", 0.8182, 0.1386, 0.829], ["O", 0.64, 0.2428, 0.0051], ["Er", 0.3949, 0.1412, 0.5835], ["Er", 0.9067, 0.2096, 0.675], ["Al", 0.8069, 0.571, 0.9344], ["O", 0.2879, 0.2327, 0.7204], ["Er", 0.1495, 0.2679, 0.2862], ["O", 0.6767, 0.6557, 0.9224], ["O", 0.5998, 0.733, 0.1674], ["O", 0.6404, 0.8971, 0.3594], ["O", 0.4361, 0.8358, 0.8759], ["O", 0.9756, 0.6177, 0.2067], ["N", 0.2663, 0.971, 0.7345], ["O", 0.9943, 0.3773, 0.242], ["O", 0.4475, 0.5583, 0.3944], ["N", 0.4186, 0.341, 0.9966], ["O", 0.7738, 0.1643, 0.3004], ["N", 0.9455, 0.6295, 0.5], ["O", 0.0199, 0.1468, 0.3841], ["O", 0.7593, 0.4764, 0.8137], ["O", 0.8424, 0.8917, 0.8753], ["Er", 0.7091, 0.9948, 0.7708], ["N", 0.1229, 0.0831, 0.8868], ["Er", 0.544, 0.8841, 0.5233], ["Er", 0.0805, 0.5845, 0.3676], ["Er", 0.7167, 0.8186, 0.0215], ["O", 0.7246, 0.5496, 0.5832], ["O", 0.4966, 0.5702, 0.7971], ["Er", 0.3542, 0.6394, 0.5416], ["Er", 0.386, 0.092, 0.2797], ["O", 0.6197, 0.9578, 0.9453], ["O", 0.0865, 0.914, 0.5439], ["O", 0.8767, 0.1546, 0.0789], ["O", 0.7543, 0.2678, 0.5508], ["O", 0.2274, 0.6992, 0.3966], ["O", 0.5189, 0.0084, 0.6815], ["O", 0.9604, 0.3483, 0.8187], ["Al", 0.1896, 0.9339, 0.883], ["Al", 0.1956, 0.9904, 0.138], ["O", 0.215, 0.7287, 0.6568], ["N", 0.5032, 0.9868, 0.1553], ["Er", 0.36, 0.4118, 0.7782], ["N", 0.8095, 0.475, 0.0617], ["Al", 0.2888, 0.835, 0.3682], ["O", 0.5553, 0.4771, 0.1571], ["Al", 0.5479, 0.8612, 0.2407], ["Al", 0.8008, 0.5885, 0.4492], ["Er", 0.9195, 0.525, 0.6638], ["Al", 0.4615, 0.9636, 0.0035], ["N", 0.0945, 0.7997, 0.875], ["O", 0.5076, 0.2954, 0.54], ["O", 0.2777, 0.9341, 0.0156], ["O", 0.8978, 0.8969, 0.3781], ["Al", 0.956, 0.4822, 0.1336], ["Er", 0.9275, 0.0337, 0.2443], ["O", 0.4933, 0.062, 0.4425], ["Er", 0.2641, 0.195, 0.9741], ["Er", 0.6584, 0.678, 0.7138], ["O", 0.3293, 0.4255, 0.2082]]}, "structure_after_r2scan": {"lattice_angstrom": [[11.626, -0.091, 0.046], [-0.091, 11.166, 0.103], [0.046, 0.103, 11.407]], "sites_fractional": [["Al", 0.4582, 0.3499, 0.1521], ["O", 0.0372, 0.9449, 0.1201], ["Er", 0.641, 0.3727, 0.6447], ["Er", 0.1619, 0.3388, 0.5747], ["Er", 0.7047, 0.5553, 0.2162], ["Al", 0.937, 0.7746, 0.8495], ["Al", 0.0716, 0.4308, 0.8753], ["O", 0.7688, 0.4546, 0.3653], ["O", 0.5368, 0.3254, 0.7951], ["N", 0.4284, 0.0875, 0.9094], ["O", 0.2792, 0.6078, 0.8606], ["Er", 0.6201, 0.1977, 0.412], ["Er", 0.2655, 0.4964, 0.0382], ["O", 0.7552, 0.6904, 0.348], ["O", 0.2322, 0.943, 0.2772], ["N", 0.2287, 0.1527, 0.1556], ["O", 0.2333, 0.6526, 0.1416], ["Er", 0.9416, 0.048, 0.9498], ["O", 0.3308, 0.8952, 0.5061], ["Al", 0.5117, 0.2288, 0.9199], ["O", 0.1848, 0.4233, 0.4054], ["N", 0.0917, 0.1599, 0.6194], ["Al", 0.4137, 0.9745, 0.7914], ["Er", 0.5722, 0.4826, 0.956], ["O", 0.508, 0.7188, 0.607], ["O", 0.4335, 0.6071, 0.0188], ["O", 0.2827, 0.2098, 0.432], ["O", 0.0653, 0.4925, 0.0181], ["O", 0.9, 0.6939, 0.9792], ["O", 0.8733, 0.7013, 0.7326], ["Er", 0.8132, 0.2981, 0.9466], ["Er", 0.3871, 0.3831, 0.4015], ["O", 0.71, 0.8481, 0.6314], ["O", 0.9743, 0.3695, 0.5567], ["O", 0.321, 0.4593, 0.6007], ["Al", 0.1792, 0.1183, 0.7392], ["Al", 0.1648, 0.6728, 0.7835], ["Er", 0.4169, 0.6296, 0.2143], ["Er", 0.679, 0.1093, 0.1416], ["N", 0.504, 0.2485, 0.2684], ["N", 0.7772, 0.9305, 0.1702], ["O", 0.8909, 0.0298, 0.5943], ["Er", 0.8818, 0.3068, 0.3936], ["Al", 0.7717, 0.844, 0.3111], ["O", 0.2064, 0.3678, 0.8923], ["O", 0.4253, 0.8022, 0.3102], ["Al", 0.0276, 0.0551, 0.52], ["Al", 0.2179, 0.876, 0.6109], ["Er", 0.9017, 0.8276, 0.5595], ["Er", 0.0854, 0.7441, 0.0782], ["O", 0.0788, 0.5435, 0.7627], ["Al", 0.4146, 0.6797, 0.8841], ["N", 0.8159, 0.1433, 0.8289], ["O", 0.6376, 0.2477, 0.0038], ["Er", 0.3868, 0.1323, 0.5748], ["Er", 0.9087, 0.2084, 0.6742], ["Al", 0.8055, 0.5733, 0.9403], ["O", 0.2908, 0.2351, 0.7151], ["Er", 0.1514, 0.2674, 0.2914], ["O", 0.6774, 0.658, 0.9227], ["O", 0.601, 0.7311, 0.1662], ["O", 0.6385, 0.8937, 0.3635], ["O", 0.4368, 0.839, 0.8816], ["O", 0.9912, 0.6281, 0.2054], ["N", 0.2654, 0.9727, 0.7336], ["O", 0.9999, 0.3854, 0.2516], ["O", 0.4496, 0.5588, 0.3898], ["N", 0.4153, 0.341, 0.9934], ["O", 0.7726, 0.1689, 0.3034], ["N", 0.9428, 0.6277, 0.5006], ["O", 0.0181, 0.1472, 0.3825], ["O", 0.7571, 0.4713, 0.8241], ["O", 0.8478, 0.8973, 0.8736], ["Er", 0.7151, 0.994, 0.7683], ["N", 0.1198, 0.0859, 0.8857], ["Er", 0.547, 0.8866, 0.5279], ["Er", 0.0795, 0.5844, 0.3679], ["Er", 0.7283, 0.8184, 0.0251], ["O", 0.7235, 0.5455, 0.5884], ["O", 0.4961, 0.5731, 0.7985], ["Er", 0.3577, 0.6389, 0.5358], ["Er", 0.3874, 0.0874, 0.2746], ["O", 0.6321, 0.9534, 0.9397], ["O", 0.0843, 0.9091, 0.5462], ["O", 0.8708, 0.1627, 0.0788], ["O", 0.7547, 0.2607, 0.5544], ["O", 0.2262, 0.6974, 0.4017], ["O", 0.5175, 0.01, 0.6809], ["O", 0.9593, 0.3488, 0.8192], ["Al", 0.1817, 0.9317, 0.8815], ["Al", 0.1836, 0.9932, 0.1402], ["O", 0.2253, 0.7252, 0.6534], ["N", 0.5089, 0.9902, 0.1519], ["Er", 0.3614, 0.4114, 0.7782], ["N", 0.8135, 0.4762, 0.0713], ["Al", 0.2884, 0.8358, 0.3671], ["O", 0.5546, 0.4761, 0.1523], ["Al", 0.5514, 0.8611, 0.2408], ["Al", 0.7997, 0.5838, 0.451], ["Er", 0.9162, 0.5211, 0.6681], ["Al", 0.4878, 0.9625, 0.9975], ["N", 0.0924, 0.7927, 0.8655], ["O", 0.5072, 0.2935, 0.5368], ["O", 0.242, 0.911, 0.0228], ["O", 0.8926, 0.9013, 0.3828], ["Al", 0.9606, 0.4897, 0.136], ["Er", 0.9211, 0.0387, 0.2439], ["O", 0.4934, 0.0619, 0.4381], ["Er", 0.2662, 0.1926, 0.9724], ["Er", 0.6568, 0.6745, 0.7145], ["O", 0.3315, 0.4234, 0.2098]]}, "run_times": ["r²SCAN and HSE06 on the channel's crystal in our DFT code (4 atoms): 11 s on 16 vCPUs (Intel Xeon).", "melt, quench and vibrations of the glass with PET-MAD, 6 runs (111 atoms): 1,157 to 2,436 s each on 4 vCPUs (AMD EPYC, Intel Xeon).", "r²SCAN relaxation of the glass in our DFT code, 6 runs (111 atoms): 177 to 427 s each on 16 vCPUs (AMD EPYC, Intel Xeon).", "levels of the glass in our DFT code, once with HSE06 and twice with dielectric-dependent PBE0, 6 runs (111 atoms): 336 to 546 s each on 16 vCPUs (Intel Xeon).", "melt and quench of the insulator on the channel with PET-MAD, 10 runs (294 atoms): 498 to 1,694 s each on 16 vCPUs (AMD EPYC, Intel Xeon).", "r²SCAN relaxation of the stack in our DFT code, 10 runs (384 atoms): 398 to 1,455 s each on 16 vCPUs (Intel Xeon)."]}